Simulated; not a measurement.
{"material": "Im-3m Fe(110) on Pm-3m MgAg(110)", "family": "joints between two conductors", "design": {"substrate": "MgAg", "film": "Fe", "fit": 1}, "method": "One abrupt interface between two stoichiometric slabs in vacuum, at 0 K, with the film strained to the substrate. Indices are on the axes of each space group's standard setting. Each crystal was relaxed beforehand in r²SCAN+rVV10 in VASP. The learned potential PET-MAD ranked its faces and endings, and with D3 chose the arrangement, and but for magnetic metals and some other magnets set the film's thinning and inner displacements and each slab's far face, which DFT holds as they are. r²SCAN+rVV10 in our DFT code (PAW, 480 eV, dipole correction) relaxed up to 6 Å on each side of the interface, and the same atoms of each slab alone, for up to three pairs of endings. The values are those of the pair with the highest work of separation less the cost of its two cuts, which is the potential's less what the bare slabs gain in DFT.", "check_against_measurements": {"summary": "The works were compared with published values for 30 pairs. The 6 pairs of solid elements, whose values rest on estimated surface energies, were 0.27 J/m² off (root mean square), but the 24 of a metal on a carbide, nitride or boride, mostly measured as liquid drops and then raised by 28% (the median by which the solid metals' calculated surface energies exceed their liquids' measured surface tensions), were 1.3 J/m² too high on average, and their differences hardly beat predicting none (1.15 against 1.26 J/m²). The work functions of 41 faces, nearly all of elements, were 0.31 eV off, and 0.11 eV too low on average. Works between other compounds, and the distance, are unchecked. About a fifth of the library was added after this comparison: most of its magnets, ordered alloys and semimetals, every crystal of over 24 atoms, and those with Pr, Nd or a noble gas.", "properties": {"work of separation": {"bar": "missed, with an error in a change of 1.18 J/m², against a bar of 0.45 and 1.44 for predicting no change", "least_change_taken_as_resolved": "1.45 J/m²"}, "contact potential": {"bar": "missed, with an error in a change of 0.41 eV, against a bar of 0.30 and 0.82 for predicting no change", "least_change_taken_as_resolved": "0.45 eV"}}}, "warnings": ["Nothing tests how far the two crystals would react in time, or whether this interface could be grown. Other faces, endings or oxygen contents can give very different values."], "substrate": {"formula": "MgAg", "space_group": "Pm-3m", "lattice_lengths_A": [3.286, 3.286, 3.286], "face": "(110)", "cells_in_the_ending": 1, "outer_planes_before_relaxing": "MgAg, MgAg at 2.3 Å", "on_the_relaxed_bare_face": "each element's outermost atom lies at a depth of 0.0 Å for Mg and 0.2 Å for Ag", "bare_work_function_eV": 4.17}, "film": {"formula": "Fe", "space_group": "Im-3m", "lattice_lengths_A": [2.855, 2.855, 2.855], "face": "(110)", "cells_in_the_ending": 1, "outer_planes_before_relaxing": "Fe, Fe at 2.0 Å", "note": "The lattice lengths are the unstrained crystal's, and the bare levels the strained film's.", "bare_work_function_eV": 5.04}, "fit": "8 cells of Fe(110) on 3 of MgAg(110), with [001] along [1-11], in 45.8 Å² and 78 atoms; the film is strained by −0.3% and −0.3% in the plane and +0.4% along its normal", "values": {"work_of_separation_J_per_m2": 2.99, "shortest_distance_across_A": 2.69, "contact_potential_eV": 0.87}, "standard_errors": {}, "definitions": {"work_of_separation_J_per_m2": "The energy to part the interface into two relaxed slabs, with the film still strained.", "shortest_distance_across_A": "The shortest distance between an atom of the substrate and one of the film.", "contact_potential_eV": "The film's work function less the substrate's, on the bare faces that join."}, "search": ["the learned potential PET-MAD, with D3's dispersion, relaxed 32 placings, and has a work of separation of 3.56 J/m² for this one", "MgAg ends, before relaxing and in one cell of its face, in MgAg, MgAg at 2.3 Å", "the potential has no spin, and was given Cr in place of Fe", "in the search, ferromagnetic Fe kept its bulk's structure throughout"], "other_endings": [], "bonding": "shortest distance across 2.69 Å (Fe–Ag, the film's atom first); contacts within 1.17 times their covalent radii and 0.7 Å of both atoms' shortest: Fe–Ag 21.8 per nm² at 2.69–3.07 Å, Fe–Mg 21.8 per nm² at 2.71–3.10 Å", "structure": {"cell_A": [[3.286, 4.647, 0.0], [-6.572, 4.647, 0.0], [0.0, 0.0, 35.84]], "symbols": "Mg Ag Mg Ag Mg Ag Mg Ag Mg Ag Mg Ag Mg Ag Mg Ag Mg Ag Mg Ag Mg Ag Mg Ag Mg Ag Mg Ag Mg Ag Fe Fe Fe Fe Fe Fe Fe Fe Fe Fe Fe Fe Fe Fe Fe Fe Fe Fe Fe Fe Fe Fe Fe Fe Fe Fe Fe Fe Fe Fe Fe Fe Fe Fe Fe Fe Fe Fe Fe Fe Fe Fe Fe Fe Fe Fe Fe Fe", "substrate_atoms": 30, "positions_from_the_learned_potential_A": [[-3.28, 4.65, 7.0], [-1.64, 6.97, 7.22], [-3.29, 6.97, 9.44], [-1.64, 4.65, 9.36], [-3.29, 4.65, 11.7], [-1.64, 6.97, 11.7], [-3.26, 6.99, 13.98], [-1.66, 4.64, 13.97], [-3.29, 4.67, 16.3], [-1.64, 6.99, 16.33], [-6.57, 4.65, 7.0], [-4.93, 6.97, 7.22], [0.0, 2.32, 9.44], [-4.93, 4.65, 9.36], [0.0, 0.0, 11.7], [1.64, 2.32, 11.7], [-0.0, 2.33, 14.05], [-4.91, 4.67, 13.97], [-6.39, 4.84, 16.3], [-4.68, 7.16, 16.34], [0.0, 4.65, 7.0], [-1.64, 2.32, 7.22], [0.0, 6.97, 9.44], [1.64, 4.65, 9.36], [0.0, 4.65, 11.7], [-1.64, 2.32, 11.7], [-0.02, 6.96, 13.98], [1.64, 4.65, 14.08], [-0.17, 4.5, 16.29], [-1.89, 2.18, 16.33], [-0.84, 4.67, 28.84], [-1.66, 3.51, 26.81], [-0.84, 4.67, 24.78], [-1.66, 3.51, 22.76], [-0.84, 4.67, 20.73], [-1.66, 3.51, 18.71], [-4.12, 6.99, 28.84], [-4.94, 5.83, 26.81], [-4.12, 6.99, 24.78], [-4.94, 5.83, 22.76], [-4.12, 6.99, 20.73], [-4.94, 5.83, 18.71], [-1.66, 6.99, 28.84], [-2.48, 5.83, 26.81], [-1.66, 6.99, 24.78], [-2.48, 5.83, 22.76], [-1.66, 6.99, 20.73], [-2.48, 5.83, 18.71], [-2.48, 2.34, 28.84], [-0.01, 5.83, 26.81], [-2.48, 2.34, 24.78], [-0.01, 5.83, 22.76], [-2.48, 2.34, 20.73], [-0.01, 5.83, 18.71], [1.63, 4.67, 28.84], [0.81, 3.51, 26.81], [1.63, 4.67, 24.78], [0.81, 3.51, 22.76], [1.63, 4.67, 20.73], [0.81, 3.51, 18.71], [-5.76, 4.67, 28.84], [-3.3, 8.15, 26.81], [-5.76, 4.67, 24.78], [-3.3, 8.15, 22.76], [-5.76, 4.67, 20.73], [-3.3, 8.15, 18.71], [-3.3, 4.67, 28.84], [-4.12, 3.51, 26.81], [-3.3, 4.67, 24.78], [-4.12, 3.51, 22.76], [-3.3, 4.67, 20.73], [-4.12, 3.51, 18.71], [-0.01, 2.34, 28.84], [-0.84, 1.18, 26.81], [-0.01, 2.34, 24.78], [-0.84, 1.18, 22.76], [-0.01, 2.34, 20.73], [-0.84, 1.18, 18.71]], "relaxed_positions_A": [[-3.28, 4.65, 7.0], [-1.64, 6.97, 7.22], [-3.29, 6.97, 9.44], [-1.64, 4.65, 9.36], [-3.29, 4.65, 11.7], [-1.64, 6.97, 11.7], [-3.27, 7.0, 14.03], [-1.67, 4.65, 14.03], [-3.29, 4.66, 16.36], [-1.64, 6.98, 16.41], [-6.57, 4.65, 7.0], [-4.93, 6.97, 7.22], [0.0, 2.32, 9.44], [-4.93, 4.65, 9.36], [0.0, 0.0, 11.7], [1.64, 2.32, 11.7], [0.0, 2.33, 14.07], [-4.9, 4.66, 14.03], [-6.44, 4.8, 16.36], [-4.75, 7.12, 16.39], [0.0, 4.65, 7.0], [-1.64, 2.32, 7.22], [0.0, 6.97, 9.44], [1.64, 4.65, 9.36], [0.0, 4.65, 11.7], [-1.64, 2.32, 11.7], [-0.02, 6.96, 14.03], [1.64, 4.65, 14.12], [-0.13, 4.53, 16.36], [-1.82, 2.21, 16.39], [-0.83, 4.67, 28.87], [-1.66, 3.5, 26.84], [-0.83, 4.67, 24.82], [-1.66, 3.5, 22.79], [-0.83, 4.67, 20.76], [-1.63, 3.54, 18.71], [-4.12, 6.99, 28.87], [-4.94, 5.83, 26.84], [-4.12, 6.99, 24.82], [-4.94, 5.83, 22.79], [-4.12, 6.99, 20.76], [-4.97, 5.78, 18.72], [-1.66, 6.99, 28.87], [-2.48, 5.83, 26.84], [-1.66, 6.99, 24.82], [-2.48, 5.83, 22.79], [-1.66, 6.99, 20.76], [-2.48, 5.82, 18.74], [-2.48, 2.34, 28.87], [-0.01, 5.83, 26.84], [-2.48, 2.34, 24.82], [-0.01, 5.83, 22.79], [-2.47, 2.34, 20.76], [-0.01, 5.85, 18.72], [1.63, 4.67, 28.87], [0.81, 3.5, 26.84], [1.63, 4.67, 24.82], [0.81, 3.5, 22.79], [1.63, 4.66, 20.78], [0.83, 3.51, 18.75], [-5.76, 4.67, 28.87], [-3.3, 8.15, 26.84], [-5.76, 4.67, 24.82], [-3.3, 8.15, 22.79], [-5.76, 4.66, 20.76], [-3.3, 8.12, 18.72], [-3.3, 4.67, 28.87], [-4.12, 3.5, 26.84], [-3.3, 4.67, 24.82], [-4.12, 3.5, 22.79], [-3.3, 4.66, 20.76], [-4.12, 3.51, 18.74], [-0.01, 2.34, 28.87], [-0.83, 1.18, 26.84], [-0.01, 2.34, 24.82], [-0.84, 1.18, 22.79], [-0.01, 2.34, 20.77], [-0.85, 1.17, 18.75]], "largest_force_eV_per_A": 0.074}, "run_times": ["structure search with the learned potential PET-MAD and D3 (78 atoms): 70 s on 16 vCPUs (AMD EPYC).", "r²SCAN+rVV10 relaxation of a slab in our DFT code, 3 runs (30 to 78 atoms): 37 to 696 s each on 16 vCPUs (AMD EPYC, Intel Xeon).", "r²SCAN+rVV10 single point of a slab in our DFT code, 3 runs (30 to 78 atoms): 27 to 413 s each on 16 vCPUs (AMD EPYC, Intel Xeon)."]}